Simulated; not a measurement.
{"step": "CHC* → CH* + C*", "face": "Ni(111)", "about": "Part of a network of reactions for the thermal atomic layer deposition of Ni on itself. The slab was cut from the crystal at rev-vdW-DF2's lattice (a = 3.497 Å), and is 6.1 Å thick, with its lowest 50% of atoms held. It's a magnet in rev-vdW-DF2, with up to 0.7 μB on an atom, and the learned potentials that proposed its structures take no spin. In rev-vdW-DF2's tests of this slab with Cl, CO and an adatom, a finer k-mesh than the energies' moved an energy of adsorption by up to 0.01 eV (0.8%), a wider cell (where the site was the same) by 0.007 eV (0.4%), and more held layers by 0.01 eV (0.6%), where the percentages are of those energies' mean size. r²SCAN+rVV10 makes the clean slab a stronger magnet than rev-vdW-DF2 does (0.81 μB an atom against 0.65), and can stand apart on it: counted from CH₄ and H₂, it puts a C atom 0.48 eV higher, against at most 0.13 on the pure metals without spin.", "method": "Plane-wave PAW DFT in our DFT code. rev-vdW-DF2 made the structures and vibrations, from starts that learned potentials proposed, and r²SCAN+rVV10, optB88-vdW and RPBE are single points on those structures. optB88-vdW is close kin to rev-vdW-DF2, so their agreement shows little, and RPBE has no dispersion, so it binds large fragments too weakly. A star marks what is adsorbed. Each fragment is alone in its cell on a clean face, where a film that grows is crowded and rough. Energies are electronic, with no zero-point energy unless they say so. The slab is Ni64, with its lowest 32 atoms held, in a cell of 0.85 nm² by 22.5 Å, with a dipole correction. Its k-mesh is 2×2 shifted for structures and 3×3 shifted for energies, which are extrapolated from a Gaussian smearing of 0.2 eV. Each energy had a search for lower electronic states. rev-vdW-DF2's also tested for a magnet, and the other methods have spin only where it found one. Wavenumbers are with the slab held still, so by the reduced mass the stretch of a bond to one of its atoms is too low, by up to about half where that atom is much the lighter. Reactants and products are each at their lowest found, and apart, from runs that aren't among those timed here. Atoms count as bonded within 1.22 times the sum of their covalent radii plus 0.1 Å, and hollows of different stacking aren't told apart.", "search": "The learned potential PET-MAD began 18 scans and 40 guesses with the bonds half made, and refined the lowest, which it also tried at 24 other places. Another learned potential climbed from 32 copies of the lowest tops. DFT tried 3 of the lowest paths, and a lower one may exist. Moves between sites and conformers are taken to be faster than the step. One calculator jumped between all these structures, which is the likely cause of any warning on its trajectory's energy.", "known_errors": ["Against 15 barriers of small molecules on Ru, Rh, Ir and NiAl, derived from measurements (three are those of functionals that match molecular beams, one of them RPBE), the mean absolute error was 0.41 eV (46% of the mean size) in rev-vdW-DF2, 0.50 (55%) in r²SCAN+rVV10, 0.35 (39%) in optB88-vdW and 0.16 (18%) in RPBE. On average rev-vdW-DF2 put the 7 from the gas 0.56 eV (77%) too low, the 5 splittings on the surface 0.29 eV (31%) too low and the 3 recombinations 0.28 eV (22%) too high. In rev-vdW-DF2, 29 differences between them of over 0.2 eV (0.87 on average) were 58% off, and 86% had the right sign. So rev-vdW-DF2 missed our pass mark (0.2 eV and 25%, with differences under 50% off and 85% right in sign). RPBE met it. Trends between faces are barely tested. No measured case had a halogen, a precursor or a large ligand, or was on Mo or a silicide.", "A random 162 steps were searched again on PET-MAD alone, about three times as hard and from another seed. In rev-vdW-DF2 its top was over 0.1 eV lower (about 14% of a typical barrier) in 24, and that much higher in 11. Only 10 of the lower ones were converged saddles that lead to the products, and those were at most 0.5 eV lower.", "As a test of the program alone, VASP made r²SCAN+rVV10 single points on the same structures for 1099 steps of smaller fragments without spin. Its barriers differed from our DFT code's by a mean 0.004 eV (0.6% of their mean size), and by at most 0.03."], "outcome": "The top is a saddle that was converged on DFT's forces, with a negative curvature along its mode. DFT relaxations from its two sides gave the structures before and after it. Those could stop at 0.05 eV/Å, so either may be a shelf and no true minimum.", "top_above_the_reactants_eV": {"rev-vdW-DF2": 1.3, "r²SCAN+rVV10": 1.51, "optB88-vdW": 1.31, "RPBE": 1.35, "range": "0.21 eV, 15% of their mean size (0.21 eV without RPBE)"}, "reaction_energy_eV": {"rev-vdW-DF2": 0.44, "r²SCAN+rVV10": 0.66, "optB88-vdW": 0.42, "RPBE": 0.5, "range": "0.24 eV, 48% of their mean size (0.24 eV without RPBE)", "signs": "agree"}, "rates": {"about": "By transition-state theory, at kT/h over the highest in free energy of the top and the two sides, with no tunnelling, diffusion or count of equivalent paths. Where two fragments meet, a constant is per site, and is to be multiplied by both coverages. The adsorbate's atoms vibrate harmonically on a rigid slab, with imaginary modes and those under 50 cm⁻¹ raised to that, which understates the entropy of what is loosely bound.", "°C": [200, 300, 400], "forward": {"rev-vdW-DF2_zero_point_change_to_the_top_eV": -0.05, "rev-vdW-DF2_prefactor_over_the_top_at_300_°C_per_s": "5.3e+12", "log10_rate_constant_per_s": {"rev-vdW-DF2": [-0.6, 1.7, 3.4], "r²SCAN+rVV10": [-2.8, -0.1, 1.8], "optB88-vdW": [-0.7, 1.6, 3.3], "RPBE": [-1.1, 1.3, 3.1], "range": [2.2, 1.8, 1.6], "range_without_RPBE": [2.2, 1.8, 1.6]}}, "backward": {"rev-vdW-DF2_zero_point_change_to_the_top_eV": -0.03, "rev-vdW-DF2_prefactor_over_the_top_at_300_°C_per_s": "9.9e+12", "log10_rate_constant_per_s": {"rev-vdW-DF2": [4.0, 5.6, 6.8], "r²SCAN+rVV10": [4.2, 5.8, 6.9], "optB88-vdW": [3.8, 5.4, 6.6], "RPBE": [4.2, 5.8, 6.9], "range": [0.4, 0.4, 0.3], "range_without_RPBE": [0.4, 0.4, 0.3]}}}, "in_rev-vdW-DF2": {"apart": {"CHC*": "C to 3 Ni (×2)", "CH*": "C to 3 Ni", "C*": "C to 3 Ni"}, "along_the_path": {"before": {"eV_against_the_top_on_the_structures_mesh": -1.28, "parting_C1–C2_Å": 1.36, "bonded": "C to 3 Ni (×2)"}, "top": {"eV_against_the_top_on_the_structures_mesh": 0.0, "parting_C1–C2_Å": 1.96, "bonded": "C to 3 Ni (×2)"}, "after": {"eV_against_the_top_on_the_structures_mesh": -0.59, "parting_C1–C2_Å": 2.89, "bonded": "C to 3 Ni (×2)"}}, "at_the_top": {"bonds_to_the_slab_Å": {"C1–Ni(s)": [1.77, 1.8, 1.86], "C2–Ni(s)": [1.84, 1.89, 1.98]}, "own_bonds_Å": {"C2–H3": 1.1}, "bader_charge_e": -0.78, "bader_charges_e": {"C1": -0.47, "C2": -0.41, "H3": 0.1}, "work_function_eV": {"clean": 5.33, "with_it": 5.23}, "d_band_centre_of_the_bonded_atoms_when_clean_eV": -1.46, "moment_of_the_cell_μB": {"clean": 41.45, "with_it": 38.87}, "largest_move_of_a_slab_atom_Å": 0.2, "wavenumbers_cm-1": "401i 303 443 540 557 592 672 834 3025", "structure_Å": "C1 0.00 0.00 1.08; C2 0.98 -1.69 1.26; H3 1.03 -1.77 2.35; Ni(s) -0.36 -1.36 -0.03; Ni(s) -1.38 0.86 0.18; Ni(s) 1.10 0.95 0.08; Ni(s) 1.03 -3.32 0.15; Ni(s) 2.31 -1.21 0.07"}}, "run_times": ["a search for a fragment's poses with the learned potential PET-MAD (67 atoms): 88 s on 16 vCPUs (Intel Xeon).", "a search for a step's saddles with the learned potential PET-MAD (67 atoms): 707 s on 16 vCPUs (Intel Xeon).", "rev-vdW-DF2 search for a saddle and its ends in our DFT code, with the learned potential PET-MAD choosing the steps, 2 runs (67 atoms): 684 to 1,159 s each on 16 vCPUs (Intel Xeon).", "rev-vdW-DF2 relaxation of a slab in our DFT code (64 atoms): 78 s on 16 vCPUs (AMD EPYC).", "rev-vdW-DF2 single point on a slab in our DFT code, with a search for lower electronic states, 3 runs (64 to 67 atoms): 145 to 171 s each on 16 vCPUs (AMD EPYC, Intel Xeon).", "r²SCAN+rVV10 single point on a slab in our DFT code, with a search for lower electronic states, 2 runs (64 to 67 atoms): 428 to 550 s each on 16 vCPUs (AMD EPYC, Intel Xeon).", "optB88-vdW single point on a slab in our DFT code, with a search for lower electronic states, 2 runs (64 to 67 atoms): 158 to 471 s each on 16 vCPUs (AMD EPYC, Intel Xeon).", "RPBE single point on a slab in our DFT code, with a search for lower electronic states, 2 runs (64 to 67 atoms): 265 to 316 s each on 16 vCPUs (Intel Xeon).", "searches for saddles and their ends with a learned potential, and not DFT (67 atoms): 7 s on one shared H100.", "rev-vdW-DF2 force constants of an adsorbate by finite differences in our DFT code (67 atoms): 575 s on 16 vCPUs (Intel Xeon)."]}